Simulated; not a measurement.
{"formula": "SmOF", "space_group": "R-3m", "property": "lattice thermal conductivity", "of": {"temperature_K": 300}, "method": {"name": "the phonons' Boltzmann equation with three-phonon, four-phonon and isotope scattering, and wave-like tunnelling between branches, on forces from r²SCAN", "program": "Our DFT code, phono3py 4.13 and FourPhonon 1.3, with our own scripts for the force constants", "known_error": "In our test of r²SCAN near 300 K on 44 crystals that are bonded in three dimensions, it lay typically 13% above single crystals' measured values and 50% above polycrystals', and one in ten was off by a factor of 2."}, "notes": ["The crystal is taken as perfectly ordered, and any mixing of its elements on one kind of site, as in a solid solution, would usually lower the conductivity, and greatly if their masses differ widely.", "The conductivity is a mean over directions, for the perfect lattice as it is at 0 K, whether or not that survives to this temperature.", "The force constants were fitted to the forces in 124 randomly displaced supercells, with Born charges found by perturbation theory in our DFT code with r²SCAN.", "The strongest bonds set the cubic forces' share, which says little of a loosely held atom.", "The carriers' medians are weighted by the heat that each mode carries, and that of the free path needn't be the product of the other two. These medians follow whichever modes still carry the heat, so more scattering can raise them.", "Branches are counted from the lowest at each wavevector.", "The phonons' mesh has 2,025 wavevectors, and a listed mode's share of the heat is that of all its equivalent wavevectors together. The modes nearest Γ also stand for the longer waves that the mesh misses, so their shares, and those of the lowest frequencies, depend on the mesh.", "Tunnelling between branches is in the conductivity, and is left out of the shares of the heat and of the medians.", "The grains' walls are taken to scatter every phonon. The values by axis within one grain have the bulk crystal's tunnelling.", "The 4f levels of Sm, which scatter phonons and hold heat in a real crystal, are left out.", "Wavevectors q are in the reciprocal axes of the conventional cell.", "Our tests of these vibrations against measurement had no crystal with a partly filled 4f shell in the core.", "The remaining notes are on the crystal's structure and ground state.", "Sm is calculated as trivalent, with its 4f electrons held in the core, so their moment and levels are left out. Its PAW file is pslibrary's, regenerated with an added f projector that was set by agreement with VASP.", "Sm's empty 4f level may really lie below the conduction band, and narrow the gap.", "The gap in r²SCAN is usually too narrow, unless a real 4f level lies inside it."], "values": {"conductivity_W_per_m_K": 7.6, "conductivity_by_axis_W_per_m_K": {"a": 8.6, "b": 8.6, "c": 5.6}, "isotopically_pure_conductivity_W_per_m_K": 7.7, "conductivity_in_100_nm_grains_W_per_m_K": 5.0, "conductivity_by_axis_within_one_100_nm_grain_W_per_m_K": {"a": 5.8, "b": 5.8, "c": 3.6}, "frequency_below_which_heat_is_carried_in_100_nm_grains_cm-1": {"50%": 98, "90%": 218}, "percent_of_heat_by_the_lowest_three_branches_in_100_nm_grains": 62, "lattice_thermal_diffusivity_mm2_per_s": 3.1, "isochoric_heat_capacity_MJ_per_m3_K": 2.46, "heat_carriers": {"median_free_path_nm": 28, "median_speed_km_per_s": 2.9, "median_lifetime_ps": 9.6, "percent_of_heat_capacity_that_carries_half_the_heat": 1.2}, "frequency_below_which_heat_is_carried_cm-1": {"50%": 67, "90%": 179}, "percent_of_heat_by_frequency_cm-1": {"0 to 50": 38, "50 to 100": 29, "100 to 150": 18, "150 to 200": 8, "200 to 250": 2, "250 to 300": 2, "over 300": 4}, "percent_of_heat_by_branch": {"1": 23, "2": 26, "3": 24, "4": 8, "5": 8, "6": 2, "7 to 18": 8}, "modes_that_carry_the_most_heat": [{"branch": 3, "at": "q = (1/15, 0, 0)", "equivalent_wavevectors": 6, "frequency_cm-1": 37, "speed_km_per_s": 5.6, "lifetime_ps": 63, "percent_of_heat": 7.3}, {"branch": 1, "at": "q = (1/15, 0, 0)", "equivalent_wavevectors": 6, "frequency_cm-1": 20, "speed_km_per_s": 3.0, "lifetime_ps": 120, "percent_of_heat": 4.1}, {"branch": 2, "at": "q = (1/15, 0, 0)", "equivalent_wavevectors": 6, "frequency_cm-1": 21, "speed_km_per_s": 3.2, "lifetime_ps": 74, "percent_of_heat": 2.8}, {"branch": 3, "at": "q = (1/15, 0, 1/3)", "equivalent_wavevectors": 6, "frequency_cm-1": 51, "speed_km_per_s": 5.6, "lifetime_ps": 26, "percent_of_heat": 2.4}, {"branch": 2, "at": "q = (0, 1/15, 1/3)", "equivalent_wavevectors": 6, "frequency_cm-1": 29, "speed_km_per_s": 3.2, "lifetime_ps": 69, "percent_of_heat": 2.1}, {"branch": 1, "at": "q = (0, 1/15, 1/3)", "equivalent_wavevectors": 6, "frequency_cm-1": 26, "speed_km_per_s": 3.1, "lifetime_ps": 60, "percent_of_heat": 1.7}, {"branch": 2, "at": "q = (1/15, 0, 1/3)", "equivalent_wavevectors": 6, "frequency_cm-1": 25, "speed_km_per_s": 2.9, "lifetime_ps": 61, "percent_of_heat": 1.5}, {"branch": 2, "at": "q = (1/15, 1/15, 1/3)", "equivalent_wavevectors": 12, "frequency_cm-1": 40, "speed_km_per_s": 3.2, "lifetime_ps": 30, "percent_of_heat": 1.5}], "heat_capacity_weighted_anharmonic_linewidth_percent_of_frequency": 2.3, "cubic_forces_at_classical_thermal_displacements_percent_of_harmonic": 16, "four_phonon_percent_of_heat_carrying_phonons_scattering": 5, "tunnelling_percent_of_conductivity": 3}, "structure": {"cell": {"a": 3.898, "c": 19.401}, "sites": [["Sm", "6c", 0, 0, 0.2419], ["O", "6c", 0, 0, 0.1215], ["F", "6c", 0, 0, 0.3697]], "relaxed_in": "r²SCAN", "starting_structure": "a calculated one from the Materials Project"}, "ground_state": {"method": "r²SCAN", "program": "our DFT code", "energy_above_hull_meV_per_atom": 0, "magnetic_order_without_4f_moments": "none"}, "notes_on_the_results": {"notes": ["The conductivity would be 5% higher without four-phonon scattering, and unchanged in the relaxation-time approximation.", "Our own correction for the longest sound waves, which phono3py's mesh samples poorly, gives 12% of the conductivity.", "Tunnelling isn't calculated again for the mean values without four-phonon scattering, with one isotope of each element and in grains, but is held at 0.25 W/(m K).", "By the fitted force constants, the lowest optical mode at Γ is 104 cm⁻¹, moving the atoms mostly perpendicular to c, with 96% of its kinetic energy on Sm; and the lowest mode of the waves that double the cell, at q = (0, 0, 3/2), is 59 cm⁻¹, moving the atoms mostly perpendicular to c, with 90% of its kinetic energy on Sm.", "A separate calculation of its harmonic spectrum, by frozen waves, found no imaginary mode at its own wavevectors."]}, "run_times": {"this_property": ["Drawing of randomly displaced supercells: 1 s on 4 vCPUs (Intel Xeon).", "Our DFT code, r²SCAN single point, 128 runs: from 6 s (18 atoms, 2×2×2 k-mesh) to 21 s (30 atoms, 15 k-points) on 4 vCPUs (AMD EPYC), summing to 25 min.", "Our DFT code, r²SCAN DFPT permittivity and Born charges with their ground state (6 atoms, 108 k-points): 32 s on 4 vCPUs (AMD EPYC).", "phono3py and FourPhonon, phonon Boltzmann transport with three-phonon scattering and randomly sampled four-phonon processes, after a fit of force constants to given forces (6 atoms, 2,025 three-phonon q-points): 2.5 min on 16 vCPUs (AMD EPYC).", "Together these used 2.4 vCPU-hours."]}}